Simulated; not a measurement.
{"formula": "SmSnF7", "space_group": "P2_1/c", "property": "band gap", "method": {"name": "HSE06, without phonons or spin–orbit coupling, but for the values that name the coupling", "program": "our DFT code"}, "notes": ["Real 4f levels can lie within the gap, and absorb light below it.", "The remaining notes are on the crystal's structure and ground state.", "Sm is calculated as trivalent, with its 4f electrons held in the core, so their moment and levels are left out. Its PAW file is pslibrary's, regenerated with an added f projector that was set by agreement with VASP.", "Sm's empty 4f level may really lie below the conduction band, and narrow the gap.", "The ground state's values with spin–orbit coupling are our DFT code's without it, plus the changes that VASP finds in r²SCAN, since our DFT code can't add it with our PAW files that hold 4f electrons in the core."], "caution": "Some of these results are doubtful; see the notes after them.", "values": {"band_gap_eV": 7.66, "gap_type": "direct", "valence_top_at": "Γ", "conduction_bottom_at": "Γ", "least_direct_gap_eV": 7.66, "band_gap_with_spin_orbit_eV": 7.66, "least_direct_gap_with_spin_orbit_eV": 7.66}, "structure": {"cell": {"a": 9.046, "b": 5.63, "c": 12.172, "beta": 117.96}, "sites": [["Sm", "4e", 0.1877, 0.2413, 0.265], ["Sn", "4e", 0.2726, 0.7445, 0.0425], ["F", "4e", 0.027, 0.7394, 0.9464], ["F", "4e", 0.035, 0.5935, 0.7316], ["F", "4e", 0.2572, 0.5483, 0.1713], ["F", "4e", 0.2708, 0.0255, 0.1382], ["F", "4e", 0.2814, 0.0487, 0.4563], ["F", "4e", 0.2893, 0.5515, 0.4175], ["F", "4e", 0.4822, 0.231, 0.3611]], "relaxed_in": "r²SCAN", "starting_structure": "a calculated one from the Materials Project"}, "ground_state": {"method": "r²SCAN", "program": "our DFT code", "energy_above_hull_meV_per_atom": 0, "band_gap_eV": 6.24, "band_gap_with_spin_orbit_eV": 6.24, "magnetic_order_without_4f_moments": "none"}, "notes_on_the_results": {"notes": ["Spin–orbit coupling doesn't change the gap in VASP's r²SCAN on this structure, and so is taken not to change HSE06's. That is only an estimate. The least direct gap with it is estimated in the same way. The coupling can't be added in our DFT code, since our PAW files with 4f electrons in the core are only scalar-relativistic.", "The remaining notes are on the crystal's structure and ground state.", "Learned potentials relaxed some other structures of this formula and put them higher, and DFT didn't calculate them, so one may still be lower."], "on_the_method": {"known_error": "In our tests on 19 halides to which it gave over 6 eV, HSE06 was 2 eV narrower than the measured gap on average."}}, "run_times": {"this_property": ["Our DFT code, HSE06 single point with band energies (36 atoms, 12 k-points, bands at 6 k-points): 7.2 min on 16 vCPUs (AMD EPYC)."]}}